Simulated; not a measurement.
{"formula": "Cd2As3I", "space_group": "C2/c", "property": "relaxed structure and formation energy", "method": {"name": "r²SCAN+rVV10", "program": "dft", "known_error": "On compounds with a large volume per atom in our tests, it missed measured formation enthalpies by 0.06 eV per atom and volumes by 1.7% on average. Its competing phases and elements may have used any of our builds. Put on one zero, their energies agreed within 0.13 meV per atom in nine of ten, but about one magnetic run in fifty ended in another state."}, "notes": ["A learned potential took the relaxation's first steps, and DFT finished it. No distortion of lower symmetry was looked for, except any that an order of spins or orbitals brings, so the crystal may be unstable against one.", "The values with spin–orbit coupling rest on a further run, with no atom moved. All the others leave it out.", "The hull is built from a list of measured and predicted phases of these elements, in the same method. Most of those were relaxed by a learned potential and then loosely by DFT, which in a few left the potential's cell as it was.", "A label such as As1 counts that element's sites, in the structure's order.", "The formation energy is relative to hcp Cd, grey As and solid I₂.", "Our list of phases has no other structure of this formula, so none was compared.", "The gap in r²SCAN+rVV10 is typically 20 to 30% too narrow, by our tests."], "values": {"formation_energy_eV_per_atom": -0.294, "energy_above_hull_meV_per_atom": 0, "cohesive_energy_eV_per_atom": 2.51, "band_gap_eV": 1.11, "gap_is_direct": false, "least_direct_gap_eV": 1.49, "density_g_per_cm3": 6.0, "volume_Å3_per_atom": 26.61, "magnetic_order": "none", "formation_energy_with_spin_orbit_eV_per_atom": -0.289, "band_gap_with_spin_orbit_eV": 1.11, "least_direct_gap_with_spin_orbit_eV": 1.47, "dimensions_of_bonding": 3, "is_polar": false, "nearest_neighbours_Å": {"As–As": 2.42, "Cd–As": 2.65, "Cd–I": 3.0}, "neighbours": {"Cd": "3 As (2 at 2.65 and 1 at 2.74 Å) and 2 I at 3.00 and 3.44 Å [1 more I at 3.89 Å]", "As1": "2 As at 2.44 Å and 2 Cd at 2.65 Å", "As2": "2 As at 2.42 and 2.44 Å and 2 Cd at 2.65 and 2.74 Å", "I": "4 Cd (2 at 3.00 and 2 at 3.44 Å, the nearest two 86° apart)"}, "shortest_distances_of_other_pairs_Å": {"Cd–Cd": 3.88}, "lowest_mixture_of_other_formulas": [{"formula": "CdAs2", "space_group": "I4_122", "share_of_atoms": 0.75, "formation_energy_eV_per_atom": -0.132, "structure_is_from": "the Materials Project"}, {"formula": "CdI2", "space_group": "P6_3mc", "share_of_atoms": 0.25, "formation_energy_eV_per_atom": -0.71, "structure_is_from": "the Materials Project"}], "energy_above_that_mixture_meV_per_atom": -17}, "measured": ["Measured at an unlisted temperature: a = 8.436 Å, b = 9.594 Å, c = 7.952 Å and β = 100.65° (Marsh and Herbstein, Acta Crystallographica B, 1988; COD 9011252). The relaxed volume is 1.0% larger. In the measured cell, the relaxed fractional coordinates put every atom within 0.02 Å of its measured place.", "Measured: volume 26.35 Å³/atom (diffraction)."], "structure": {"cell": {"a": 8.469, "b": 9.619, "c": 7.98, "beta": 100.77}, "sites": [["Cd", "8f", 0.2452, 0.1444, 0.2917], ["As", "4e", 0, 0.7903, 0.25], ["As", "8f", 0.1242, 0.0476, 0.9703], ["I", "4e", 0, 0.3733, 0.25]], "relaxed_in": "r²SCAN+rVV10", "before_relaxation": {"source": "a measured one from the Crystallography Open Database", "space_group": "C2/c", "cell": {"a": 8.436, "b": 9.594, "c": 7.952, "beta": 100.65}, "sites": [["Cd", "8f", 0.2451, 0.1444, 0.29], ["As", "4e", 0, 0.7905, 0.25], ["As", "8f", 0.1243, 0.0472, 0.9693], ["I", "4e", 0, 0.3736, 0.25]]}}, "notes_on_the_results": {"notes": ["Through its 3 As and 2 I, Cd shares an edge with 1 Cd, and corners with 7 Cd (Cd–I/As–Cd 86 to 168°).", "The relaxed crystal is itself among the listed phases, one from the Materials Project, and the Materials Project or the COD lists a sample in its space group.", "No moments survive from a start with parallel spins.", "The band gap is indirect, from a point near k = (0.78, 0, −0.22) to a point near k = (0, 0.52, 0). The least direct gap lies at a point near k = (0, 0.46, 0). Here k is in the reciprocal axes of the conventional cell."]}, "run_times": {"relaxation_and_ground_state": ["r²SCAN+rVV10 single point, 2 runs (12 atoms): 12 s (32 k-points, spin-polarised) and 12 s (18 k-points) on 4 vCPUs (AMD EPYC).", "r²SCAN+rVV10 single point (12 atoms, 147 k-points): 13 s on 16 vCPUs (AMD EPYC).", "r²SCAN+rVV10 relaxation (12 atoms, 32 k-points, 7 steps): 13 s on 16 vCPUs (AMD EPYC).", "r²SCAN+rVV10 single point with band energies, 3 runs (12 atoms, 32 k-points): from 11 s (bands at 54 k-points) to 15 s (bands at 52 k-points) on 16 vCPUs (AMD EPYC), summing to 39 s.", "r²SCAN+rVV10+SOC single point with band energies (12 atoms, 18 k-points, bands at 12 k-points): 13 s on 16 vCPUs (AMD EPYC).", "Together these used 22 vCPU-minutes."]}}